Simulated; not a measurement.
{"material": "amorphous Si₆₂Al₃₈ oxynitride with 62% N", "nominal_atomic_percent": {"Al": 15.96, "N": 35.97, "O": 22.04, "Si": 26.03}, "how_its_cells_were_made": "The learned potential PET-MAD-S 1.6 cooled 6 melts of about 100 atoms (starting temperature 4000 to 4300 K) at 90 to 270 K/ps, with its pressure corrected to DFT's, to 45% of their starting temperature, and then to 300 K in a few ps. VASP, in r²SCAN+rVV10 without spin, then relaxed each glass's atoms and volume at 0 K. Springs kept the hot anions from pairing. So fast a quench leaves more disorder than a real glass has, and the composition may really crystallise or unmix.", "cell": "Number 4 of 6. One cell's values scatter about the glass's.", "atoms_in_the_cell": {"Al": 16, "N": 36, "O": 22, "Si": 26}, "structure": {"method": "A learned potential's quench, last relaxed in r²SCAN+rVV10 by our DFT code.", "cubic_cell_side_angstrom": 10.477, "positions_angstrom": {"Al": [[8.42, 1.82, 9.36], [1.3, 8.35, 1.38], [5.07, 3.07, 3.55], [9.08, 0.02, 0.76], [0.53, 5.54, 6.31], [3.2, 9.6, 3.53], [7.54, 4.59, 10.21], [7.79, 4.37, 2.89], [4.39, 3.37, 6.73], [6.94, 1.99, 1.63], [10.01, 7.08, 3.63], [4.78, 3.76, 0.81], [9.92, 0.57, 6.45], [8.27, 4.51, 7.39], [6.12, 10.24, 10.0], [2.63, 6.74, 4.89]], "N": [[6.87, 9.04, 6.25], [4.6, 4.81, 7.72], [7.11, 5.96, 6.66], [0.87, 1.76, 3.66], [5.9, 0.36, 8.28], [9.22, 1.86, 5.37], [10.0, 4.95, 7.67], [1.59, 0.76, 9.05], [4.45, 9.76, 4.93], [7.48, 0.84, 0.24], [5.1, 3.91, 5.2], [2.44, 6.89, 1.13], [5.11, 2.1, 1.4], [6.68, 1.0, 5.74], [1.16, 3.19, 9.12], [3.54, 2.02, 7.62], [1.26, 6.38, 3.6], [3.79, 6.73, 9.02], [9.34, 10.45, 2.57], [7.97, 6.3, 0.42], [9.48, 5.26, 2.74], [0.34, 4.2, 4.98], [1.87, 4.21, 2.5], [10.42, 9.93, 5.09], [6.74, 5.61, 3.84], [2.27, 8.51, 5.36], [0.48, 9.15, 7.58], [8.69, 0.33, 7.9], [2.32, 5.82, 6.44], [8.47, 7.9, 8.15], [7.9, 3.46, 8.84], [3.3, 9.69, 7.72], [2.26, 1.73, 1.13], [3.82, 6.47, 3.53], [1.49, 9.52, 2.76], [7.06, 2.63, 3.45]], "O": [[3.46, 4.29, 10.31], [9.97, 1.6, 0.11], [4.03, 10.17, 2.08], [6.77, 9.9, 3.51], [3.5, 2.24, 3.55], [7.57, 3.65, 1.25], [1.26, 6.12, 9.22], [10.37, 7.16, 5.58], [5.75, 7.06, 1.76], [4.4, 7.44, 6.46], [9.8, 9.44, 10.04], [7.63, 3.76, 5.79], [10.08, 4.86, 0.12], [0.92, 1.87, 6.57], [7.82, 8.79, 1.45], [6.17, 8.51, 10.1], [5.77, 4.85, 10.21], [4.25, 0.38, 10.05], [10.25, 7.41, 1.59], [4.94, 4.52, 2.37], [8.61, 8.03, 3.84], [1.89, 8.61, 9.94]], "Si": [[6.91, 7.61, 0.74], [0.36, 4.75, 9.1], [8.17, 9.28, 2.96], [4.42, 5.16, 9.33], [6.12, 9.99, 4.98], [1.1, 1.87, 10.29], [1.81, 9.63, 8.58], [3.68, 6.22, 7.33], [2.42, 6.97, 9.95], [9.48, 6.03, 1.11], [0.55, 4.79, 3.43], [3.86, 0.96, 1.12], [6.46, 4.96, 5.4], [5.36, 6.05, 2.96], [0.65, 8.64, 5.89], [7.64, 2.22, 5.02], [1.85, 2.1, 7.96], [0.3, 0.05, 3.49], [2.14, 2.5, 2.72], [4.23, 0.58, 8.31], [7.1, 0.08, 7.15], [9.41, 9.18, 8.5], [2.54, 5.9, 2.48], [7.44, 7.58, 6.94], [0.23, 2.55, 5.07], [3.68, 8.92, 6.21]]}}, "density": {"method": "The volume that VASP's r²SCAN+rVV10 gave after the learned potential's quench.", "known_error": "It was 4% from the measured density (root mean square) in 45 oxide glasses and dense films.", "g_per_cm3": 2.91}, "thermal_conductivity": {"method": "Calculated by the harmonic theory of Allen and Feldman, in r²SCAN+rVV10 without spin, by our plane-wave PAW DFT code. That relaxed the cell's atoms again at its volume, to 0.003 eV/Å, and found its force constants by perturbation theory, at 500 eV and Γ. They were interpolated to 4×4×4 wavevectors, with the long-ranged forces of the Born charges. A mode's diffusivity sums its couplings to the others by the heat flux, and we gave that sum's delta function a Gaussian's standard deviation of 1.7 meV, which is four spacings of the lower half of the modes. The modes have Bose–Einstein statistics, and the structure is frozen at every temperature. Anharmonicity, the long free paths of sound waves, any electrons' heat and a film's interfaces are left out.", "known_error": "It usually reads low, and it failed its check on films. For about 55 bulk oxide glasses at room temperature, it gave a median 0.8 of the measured value, and 0.65 to 1.1 for eight in ten. About a quarter of those were measured as diffusivities, which we multiplied by our own heat capacities. For 19 oxide and nitride films the median was 0.8 too, but that range was 0.5 to 1.6, and it predicted the changes between one laboratory's films no better than assuming none. In–Zn and In–Ga–Zn oxides read 0.45 to 0.75, and no oxide of Hf or Zr could be checked. Other temperatures are nearly unchecked, and the cold values can be much lower still, as Si₃N₄'s was at 100 K.", "cautions": ["Some of these results are doubtful; see the notes after them."], "at_300_k_w_per_m_k": 1.32, "along_x_y_and_z_at_300_k_w_per_m_k": [1.22, 1.27, 1.47], "by_temperature_w_per_m_k": {"100 K": 0.518, "150 K": 0.814, "200 K": 1.04, "250 K": 1.2, "300 K": 1.32, "400 K": 1.48, "500 K": 1.58, "600 K": 1.64}, "notes_on_the_results": {"cautions": ["In this cell, halving or doubling the Gaussian changes the value at 100 K by 14%."]}}, "dielectric_response": {"method": "Perturbation theory in r²SCAN+rVV10 by our DFT code, on a shifted 2×2×2 mesh, with the ions' part from the harmonic modes at Γ. One soft mode can dominate that part in a cell.", "known_error": "These weren't themselves checked against measurements. In 356 oxide cells both constants were a median 2% above those of a method in VASP, whose static constant erred by about 25% against measured oxides. That one was 1.6 to 1.8 times too high for five of nine films with much La or Zr, and only 0.4 to 0.6 of the four highest measured constants, those of Nb₂O₅, SrTa₂O₆, LaLuO₃ and a bismuth borate.", "electronic_dielectric_constant": 3.49, "static_dielectric_constant": 8.05, "mean_born_charges_e": {"Al": 2.73, "N": -2.3, "O": -1.99, "Si": 3.18}}, "notes_on_the_results": {"remarks": ["1 of the 6 melts showed Bragg peaks at first, and ended amorphous only when cooled again, faster."]}, "run_times": ["r²SCAN+rVV10 relaxation, perturbation theory with a field and Allen–Feldman sums in our DFT code (100 atoms): 350 s on 16 vCPUs (AMD EPYC)."]}